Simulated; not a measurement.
{"formula": "BaPt2ZnGa", "space_group": "I-4m2", "property": "electric field gradients and quadrupole couplings", "method": {"name": "r²SCAN", "program": "dft", "known_error": "These runs use's own PAW data, which differ from the ground state's."}, "notes": ["The gradients are for atoms at rest. Vzz is the tensor's principal value of largest size. A coupling is the size of eQVzz/h, for the isotope's tabulated quadrupole moment Q (Stone, IAEA, INDC(NDS)-0833, 2021).", "Spin–orbit coupling is left out, which can move the gradients at and beside Pt. In our tests it moved some heavy elements' by next to nothing, and Bi's in Bi₂Se₃ by over half.", "We haven't compared a gradient at Pt with measurement, so the known error doesn't cover it."], "caution": "Some of these results are doubtful; see the notes after them.", "structure": {"cell": {"a": 4.38, "c": 10.999}, "sites": [["Ba", "2a", 0, 0, 0], ["Pt", "4e", 0, 0, 0.372], ["Zn", "2c", 0, 0.5, 0.25], ["Ga", "2d", 0, 0.5, 0.75]], "relaxed_in": "r²SCAN", "starting_structure": "a calculated one from the Alexandria database"}, "values": {"sites": {"Ba": {"Vzz_1e21_V_per_m2": 4.41, "asymmetry": 0.0, "isotope": "137Ba", "quadrupole_coupling_size_MHz": 25.2, "highest_NQR_line_MHz": 12.6}, "Pt": {"Vzz_1e21_V_per_m2": -12.8, "asymmetry": 0.48, "Vzz_axis": "along c (towards a neighbouring Pt)"}, "Zn": {"Vzz_1e21_V_per_m2": 2.11, "asymmetry": 0.0, "isotope": "67Zn", "quadrupole_coupling_size_MHz": 6.21, "highest_NQR_line_MHz": 1.86}, "Ga": {"Vzz_1e21_V_per_m2": -1.42, "asymmetry": 0.0, "isotope": "69Ga", "quadrupole_coupling_size_MHz": 5.85, "highest_NQR_line_MHz": 2.93}}}, "ground_state": {"method": "r²SCAN", "program": "dft", "energy_above_hull_meV_per_atom": 48, "magnetic_order": "none"}, "notes_on_the_results": {"notes": ["By Löwdin's projections in the DFT code, Pt's d orbitals hold 9.17 electrons, and dxy + dx²−y² − (dxz + dyz)/2 − dz² is −0.01, with z along the axis of Vzz. These counts move charge from anions to cations, so they compare only between sites with like neighbours, and to about 0.03 electron. A positive imbalance makes Vzz more positive, but uneven p orbitals, which aren't counted, often outweigh it.", "The gradient at Pt is what is left of large parts that cancel.", "At Ba, Zn and Ga, a coarser mesh of k-points may change the gradient by up to a quarter, or by 0.04 × 10²¹ V/m² where it is small."]}, "run_times": {"this_property": ["r²SCAN single point with electric field gradients (5 atoms, 4,000 k-points): 30 s on 4 vCPUs (Intel Xeon).", "r²SCAN single point with electric field gradients on a coarser k-mesh as a check (5 atoms, 1,728 k-points): 33 s on 4 vCPUs (Intel Xeon).", "r²SCAN single point (5 atoms, 864 k-points): 24 s on 4 vCPUs (AMD EPYC).", "Together these used 5.8 vCPU-minutes."]}}